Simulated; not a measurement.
{"formula": "Hf4Mn3Ru", "space_group": "P4/mmm", "property": "magnetic moments under pressure", "method": {"name": "r²SCAN, from cells of slightly less and more volume with the shape and atoms relaxed, at 0 K", "program": "dft", "known_error": "In our tests of r²SCAN on three strongly magnetic metals, the net moment's fall with pressure was within 12% of the measured one in two of them, but three times too small in YFe₂, and in 29 crystals whose d ln m/d ln V was 1 or more, another meta-GGA found no magnetic order in half, and typically differed by a factor of two in the rest."}, "notes": ["The values leave out spin–orbit coupling.", "The remaining notes are on the crystal's structure and ground state.", "r²SCAN can give a metal moments that are too large, or that the real one lacks, and can choose the wrong order.", "r²SCAN's large moments on Mn made several metals' volumes over 5% too large in our tests."], "caution": "The crystal's structure or ground state is in some doubt; see the notes after the results.", "values": {"log_moment_slope_with_log_volume": 0.21, "hydrostatic_bulk_modulus_GPa": 144}, "structure": {"cell": {"a": 3.197, "c": 12.868}, "sites": [["Hf", "2g", 0, 0, 0.1363], ["Hf", "2g", 0, 0, 0.3731], ["Mn", "1c", 0.5, 0.5, 0], ["Mn", "2h", 0.5, 0.5, 0.2487], ["Ru", "1d", 0.5, 0.5, 0.5]], "relaxed_in": "r²SCAN", "starting_structure": "a calculated one from the Alexandria database"}, "ground_state": {"method": "r²SCAN", "program": "dft", "energy_above_hull_meV_per_atom": 101, "magnetic_order": "ferromagnetic", "kind_of_order_is_decided_in_this_method": false}, "notes_on_the_results": {"notes": ["With 2% less and more volume (steps of 0.02 in ln V), and the shape and atoms relaxed, in the same magnetic order, the pressure changes by +3.00 and −2.76 GPa, which is a bulk modulus of 144 GPa. Each 1% of volume changes a by 0.29% and c by 0.42%.", "The integral of the spin density's size, which is 0.57 μB per atom, changes by −0.30% when squeezed and by +0.54% when stretched, so d ln m/d ln V is 0.21. The net moment changes by −0.050 and +0.058 μB per formula unit.", "The remaining notes are on the crystal's structure and ground state.", "The magnetic order is undecided, since the lowest states are too close to rank with confidence."]}, "run_times": {"this_property": ["r²SCAN relaxation in a fixed cell, 5 runs (8 atoms, 676 k-points, spin-polarised): from 37 s (3 steps) to 66 s (5 steps) on 16 vCPUs (Intel Xeon), summing to 4.1 min."]}}